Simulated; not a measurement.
{"formula": "TiGe2", "space_group": "P6_222", "property": "thermal expansion", "method": {"name": "the quasi-harmonic approximation to first order (Grüneisen's relation), by finite displacements in r²SCAN", "program": "The DFT code for the forces and stresses, with our own scripts for the phonons and their sums", "known_error": "In our test of r²SCAN on 24 metals, mostly elements, the mean coefficient near 300 K was typically 10% from the measured one, and nine in ten were within 27%, while along an axis r²SCAN and PBEsol differed by up to 7 × 10⁻⁶/K in seven metals, and by 17 in a layered one."}, "notes": ["The phonons are frozen waves at one special wavevector, in a supercell of 18 atoms, with the crystal pulled and pushed by up to 0.8%.", "The modes and the stiffness are kept as at 0 K, so above 300 K a real crystal's coefficient usually rises further than these do.", "The full quasi-harmonic approximation, which lets the crystal soften as it swells, is no surer than the first order. Here the full approximation takes each frequency as a straight line in the strain. In our test on seven cubic crystals, a fifth to a third of its rise over the first-order value came from that simplification.", "In our test, a finer set of wavevectors typically moved the Grüneisen parameter of a group of modes by under 0.1, but by up to 0.4, and its mean frequency by up to 6%.", "The listed modes are at the volume of 0 K, and their Grüneisen parameters are for pressure from all sides. A single mode's is less sure than a group's, above all at a low frequency.", "In a metal the axes are much less sure than their mean.", "Left out are defects, melting and other changes of phase, and any anharmonicity beyond the modes' shift with strain.", "A mean coefficient is over the directions, and at one temperature unless a range is named. The bulk moduli are Reuss's bound. Those at 0 and 300 K are the static lattice's at those temperatures' volumes, so they have only the softening that comes from swelling. The modes are grouped by frequency, and their Grüneisen parameters are weighted by heat capacity. Those, the thermal pressures and any compliances are at the volume of 0 K with zero-point motion, and the mean coefficient is the thermal pressure over three times the modulus there."], "caution": "Some of these results are doubtful; see the notes after them.", "values": {"mean_linear_expansion_at_300_K_1e-6_per_K": 12.8, "expansion_by_axis_at_300_K_1e-6_per_K": {"a": 14.3, "b": 14.3, "c": 9.8}, "thermal_pressure_by_axis_at_300_K_MPa_per_K": {"a": 4.7, "b": 4.7, "c": 4.5}, "compliances_at_0_K_per_TPa": {"S11 + S12": 3.49, "S13": -0.49, "S33": 3.23}, "mean_linear_expansion_by_temperature_1e-6_per_K": {"100 K": 8.1, "200 K": 11.8, "300 K": 12.8, "400 K": 13.2, "500 K": 13.4, "700 K": 13.6, "1000 K": 13.8, "1300 K": null}, "mean_linear_expansion_from_300_to_1000_K_1e-6_per_K": 13.5, "fully_quasi_harmonic_expansion_at_300_K_1e-6_per_K": 13.7, "electrons_part_of_expansion_1e-6_per_K": 0.1, "mean_gruneisen_parameter_at_300_K": 1.89, "mean_frequency_by_third_of_the_modes_cm-1": {"lowest": 120, "middle": 171, "highest": 253}, "gruneisen_parameter_by_third_of_the_modes": {"lowest": 2.0, "middle": 1.7, "highest": 2.0}, "part_of_mean_expansion_by_third_of_the_modes_1e-6_per_K": {"lowest": 4.6, "middle": 3.8, "highest": 4.2}, "thermal_pressure_at_300_K_MPa_per_K": 4.7, "zero_point_swelling_percent_of_volume": 0.53, "volume_at_300_K_Å3_per_atom": 15.99, "density_at_300_K_g_per_cm3": 6.68, "static_bulk_modulus_GPa": 124, "bulk_modulus_at_0_K_GPa": 121, "bulk_modulus_at_300_K_GPa": 118, "heat_capacity_at_constant_pressure_at_300_K_J_per_K_mol_atoms": 24.1, "specific_heat_at_300_K_J_per_g_K": 0.374, "electrons_part_of_heat_capacity_J_per_K_mol_atoms": 0.3, "calculated_wavevectors": [{"at": "L", "modes_as_cm-1_and_gruneisen_parameter": [[100, 1.9], [104, 2.2], [116, 2.2], [120, 2.5], [122, 1.8], [123, 1.8], [128, 2.3], [134, 1.7], [136, 1.7], [149, 1.8], [149, 1.9], [153, 1.5], [168, 1.6], [169, 1.8], [179, 1.39], [188, 1.72], [191, 1.7], [192, 1.7], [223, 2.16], [229, 2.3], [242, 2.01], [247, 1.9], [256, 2.16], [260, 2.02], [263, 1.82], [276, 1.82], [282, 1.82]]}]}, "measured": ["Measured on TiGe2 (TiSi2 type, Fddd): density 6.69 g/cm³ (X-ray).", "Measured on TiGe2 (Fddd): volume 15.97 Å³/atom (diffraction)."], "structure": {"cell": {"a": 4.918, "c": 6.782}, "sites": [["Ti", "3c", 0.5, 0, 0], ["Ge", "6i", 0.1661, 0.3322, 0]], "relaxed_in": "r²SCAN", "starting_structure": "a calculated one from the Alexandria database"}, "ground_state": {"method": "r²SCAN", "program": "dft", "energy_above_hull_meV_per_atom": 62, "magnetic_order": "none"}, "notes_on_the_results": {"notes": ["The wavevectors were chosen by the learned potentials PET-OMAD and PET-MAD, which give 13.3 and 20.7 × 10⁻⁶/K for the mean coefficient at 300 K, on structures that the potentials relaxed and DFT didn't. In our tests such a set typically missed a denser one's mean coefficient by 1%, and one time in ten by 4%, and an axis by three times as much.", "By 1300 K its length along an axis has changed by over 1.7%, beyond which this first-order theory isn't trusted. At face value, and if the crystal stays solid, its mean coefficient is 14.0 × 10⁻⁶/K at 1300 K, which isn't counted as a result.", "No mode at these wavevectors has a negative Grüneisen parameter.", "In DFT the crystal has no imaginary mode at the wavevectors that were calculated for these numbers, near the volume that zero-point motion gives it. The electrons are smeared by 0.25 eV, which can hide an instability that comes from states near the Fermi level. The crystal is stable throughout the zone in the learned potentials PET-OMAD, PET-MAD and PET-OMat, on structures that the potentials relaxed and DFT didn't.", "A separate calculation of its harmonic spectrum, by frozen waves, found no imaginary mode at its own wavevectors.", "The remaining notes are on the crystal's structure and ground state.", "Another structure of this formula, one built by analogy with a form of HfGe₂, in space group Cmcm, lies 24 meV per atom below the crystal.", "Another structure of this formula, one from the Materials Project in space group Fddd, lies 14 meV per atom below the crystal."]}, "run_times": {"this_property": ["The learned potential PET-OMAD, relaxation, and quasi-harmonic phonons in supercells (9-atom unit cell): 2.2 min on 4 vCPUs (AMD EPYC).", "The learned potential PET-MAD, relaxation, and quasi-harmonic phonons in supercells (9-atom unit cell): 3.6 min on 4 vCPUs (AMD EPYC).", "The learned potential PET-OMat, relaxation, and quasi-harmonic phonons in supercells (9-atom unit cell): 2.2 min on 4 vCPUs (AMD EPYC).", "r²SCAN single point, 12 runs (9 atoms, 567 k-points): 19 to 26 s each on 4 vCPUs (AMD EPYC), summing to 4.7 min.", "r²SCAN single point, 32 runs (18 atoms, 96 k-points): 20 to 39 s each on 16 vCPUs (AMD EPYC), summing to 16 min.", "Together these used 5.1 vCPU-hours."]}}